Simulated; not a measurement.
{"material": "amorphous Zn₀.₉Mg₀.₁O₁ on GaN", "family": "amorphous insulators on GaN and silicon carbide", "design": {"channel": "GaN", "host": "Zn", "guest": "Mg", "share": 0.1, "nitrogen": 0}, "what": "one periodic stack of amorphous Zn₀.₉Mg₀.₁O₁ and GaN(0001), with two interfaces", "formula": "Ga120Mg7Zn66H18N120O82", "method": "Quenched from the melt with the learned potential PET-MAD, and partly relaxed in r²SCAN with the channel's inner planes held. The barriers use this stack's line-up, HSE06 edges for the channel, and dielectric-dependent PBE0 edges for the vibrating glass. The channel is two mirrored halves, whose backs are capped with hydrogen and face each other across a gap.", "check_against_measurements": {"summary": "Barriers for holes were compared with 18 photoemission values from three groups, mostly of simple oxides on GaN. A change of insulator within one group's values was 0.63 eV off, against 1.03 eV for predicting no change, but among the metal oxides alone it was hardly better than predicting no change. Barriers for electrons failed the same check (1.6 eV off, no better than no change), and oxynitrides, the interface's own dipole and the other properties are unchecked.", "properties": {"barrier for holes": {"bar": "missed, with an error in a change of 0.63 eV, where 0.5 was allowed and predicting no change gives 1.03", "least_change_taken_as_resolved": "0.65 eV"}}, "failed": {"barrier for electrons": "an error in a change of 1.63 eV, against a bar of 0.50 and 1.60 for predicting no change"}}, "known_limit": "Against 12 measured cases on GaN and SiC, ten of this method's conduction edges were within about 0.8 eV, as often high as low. MgO's was about 3 eV too low, and that of an oxide of Al and Ti 1.5 eV too high. So a change in the barrier for electrons between insulators was no better than predicting none.", "caveats": ["By our own rule, a cell is partly crystallised if its cations' strongest Bragg peak is over half a perfect crystal's. Glassy ones have 0.15 to 0.4 of it, and some lie between.", "The hybrid's gaps of these glasses can miss those of real films by about 2 eV either way. Silica's is 9.9 eV against a measured 8.9 (Afanas'ev and Stesmans, 2000), and MgO's barriers on GaN are 2.3 eV for holes and 0.1 for electrons, against a measured 1.2 and 2.8 (Supardan and colleagues, 2019)."], "against_photoemission": "This very pair wasn't compared. In the check's ZnO on GaN, the barrier for holes is 0.71 eV below one group's measured value. This design may miss by another amount.", "quench_ps": 14.4, "partly_crystallised": false, "strongest_bragg_peak_of_the_cations": 0.448, "barriers_ev": {"electrons": -0.39, "holes": 0.3}, "r2scan_gap_at_one_k_point_ev": 1.665, "largest_force_left_ev_angstrom": 0.073, "structure_from_learned_potential": {"lattice_angstrom": [[9.567, 5.524, 0.0], [-9.567, 5.524, 0.0], [0.0, 0.0, 48.778]], "sites_fractional": [["Ga", 0.9953, 0.5003, 0.5743], ["Ga", 0.1652, 0.8404, 0.5762], ["Ga", 0.9984, 0.0, 0.575], ["Ga", 0.165, 0.3391, 0.5766], ["Ga", 0.3271, 0.6697, 0.575], ["Ga", 0.3316, 0.1729, 0.5762], ["Ga", 0.495, 0.5043, 0.5756], ["Ga", 0.665, 0.8332, 0.5738], ["Ga", 0.4991, 0.0011, 0.5746], ["Ga", 0.6671, 0.3341, 0.5758], ["Ga", 0.8307, 0.667, 0.5743], ["Ga", 0.8324, 0.1662, 0.5748], ["N", 0.1619, 0.6716, 0.5623], ["N", 0.3326, 0.0057, 0.5629], ["N", 0.1654, 0.1715, 0.563], ["N", 0.3287, 0.5033, 0.5622], ["N", 0.4965, 0.8336, 0.5618], ["N", 0.4994, 0.3368, 0.5632], ["N", 0.6632, 0.6658, 0.5615], ["N", 0.8326, 0.0006, 0.5616], ["N", 0.6657, 0.1674, 0.5621], ["N", 0.8295, 0.4997, 0.5615], ["N", 0.9988, 0.8346, 0.5619], ["N", 0.9986, 0.3341, 0.5621], ["Ga", 0.1661, 0.6676, 0.5222], ["Ga", 0.333, 0.0007, 0.5224], ["Ga", 0.1667, 0.1676, 0.5225], ["Ga", 0.3326, 0.5002, 0.5222], ["Ga", 0.4994, 0.8331, 0.5219], ["Ga", 0.5001, 0.3338, 0.5226], ["Ga", 0.6661, 0.6661, 0.5218], ["Ga", 0.8335, 0.0002, 0.5218], ["Ga", 0.6668, 0.167, 0.522], ["Ga", 0.8327, 0.4997, 0.5218], ["Ga", 0.0002, 0.8334, 0.522], ["Ga", 0.0003, 0.3333, 0.5221], ["N", 0.0, 0.5, 0.5088], ["N", 0.1667, 0.8333, 0.5088], ["N", 0.0, 0.0, 0.5088], ["N", 0.1667, 0.3333, 0.5088], ["N", 0.3333, 0.6667, 0.5088], ["N", 0.3333, 0.1667, 0.5088], ["N", 0.5, 0.5, 0.5088], ["N", 0.6667, 0.8333, 0.5088], ["N", 0.5, 0.0, 0.5088], ["N", 0.6667, 0.3333, 0.5088], ["N", 0.8333, 0.6667, 0.5088], ["N", 0.8333, 0.1667, 0.5088], ["Ga", 0.0, 0.5, 0.4687], ["Ga", 0.1667, 0.8333, 0.4687], ["Ga", 0.0, 0.0, 0.4687], ["Ga", 0.1667, 0.3333, 0.4687], ["Ga", 0.3333, 0.6667, 0.4687], ["Ga", 0.3333, 0.1667, 0.4687], ["Ga", 0.5, 0.5, 0.4687], ["Ga", 0.6667, 0.8333, 0.4687], ["Ga", 0.5, 0.0, 0.4687], ["Ga", 0.6667, 0.3333, 0.4687], ["Ga", 0.8333, 0.6667, 0.4687], ["Ga", 0.8333, 0.1667, 0.4687], ["N", 0.1667, 0.6667, 0.4556], ["N", 0.3333, 1.0, 0.4556], ["N", 0.1667, 0.1667, 0.4556], ["N", 0.3333, 0.5, 0.4556], ["N", 0.5, 0.8333, 0.4556], ["N", 0.5, 0.3333, 0.4556], ["N", 0.6667, 0.6667, 0.4556], ["N", 0.8333, 1.0, 0.4556], ["N", 0.6667, 0.1667, 0.4556], ["N", 0.8333, 0.5, 0.4556], ["N", 0.0, 0.8333, 0.4556], ["N", 1.0, 0.3333, 0.4556], ["Ga", 0.1667, 0.6667, 0.4155], ["Ga", 0.3333, 1.0, 0.4155], ["Ga", 0.1667, 0.1667, 0.4155], ["Ga", 0.3333, 0.5, 0.4155], ["Ga", 0.5, 0.8333, 0.4155], ["Ga", 0.5, 0.3333, 0.4155], ["Ga", 0.6667, 0.6667, 0.4155], ["Ga", 0.8333, 1.0, 0.4155], ["Ga", 0.6667, 0.1667, 0.4155], ["Ga", 0.8333, 0.5, 0.4155], ["Ga", 0.0, 0.8333, 0.4155], ["Ga", 1.0, 0.3333, 0.4155], ["N", 0.0, 0.5, 0.4024], ["N", 0.1667, 0.8333, 0.4024], ["N", 0.0, 0.0, 0.4024], ["N", 0.1667, 0.3333, 0.4024], ["N", 0.3333, 0.6667, 0.4024], ["N", 0.3333, 0.1667, 0.4024], ["N", 0.5, 0.5, 0.4024], ["N", 0.6667, 0.8333, 0.4024], ["N", 0.5, 0.0, 0.4024], ["N", 0.6667, 0.3333, 0.4024], ["N", 0.8333, 0.6667, 0.4024], ["N", 0.8333, 0.1667, 0.4024], ["Ga", 0.0, 0.5, 0.3622], ["Ga", 0.1667, 0.8333, 0.3622], ["Ga", 0.0, 0.0, 0.3622], ["Ga", 0.1667, 0.3333, 0.3622], ["Ga", 0.3333, 0.6667, 0.3622], ["Ga", 0.3333, 0.1667, 0.3622], ["Ga", 0.5, 0.5, 0.3622], ["Ga", 0.6667, 0.8333, 0.3622], ["Ga", 0.5, 0.0, 0.3622], ["Ga", 0.6667, 0.3333, 0.3622], ["Ga", 0.8333, 0.6667, 0.3622], ["Ga", 0.8333, 0.1667, 0.3622], ["N", 0.1667, 0.6667, 0.3491], ["N", 0.3333, 1.0, 0.3491], ["N", 0.1667, 0.1667, 0.3491], ["N", 0.3333, 0.5, 0.3491], ["N", 0.5, 0.8333, 0.3491], ["N", 0.5, 0.3333, 0.3491], ["N", 0.6667, 0.6667, 0.3491], ["N", 0.8333, 1.0, 0.3491], ["N", 0.6667, 0.1667, 0.3491], ["N", 0.8333, 0.5, 0.3491], ["N", 0.0, 0.8333, 0.3491], ["N", 1.0, 0.3333, 0.3491], ["H", 0.3333, 1.0, 0.3282], ["H", 0.1667, 0.1667, 0.3282], ["H", 0.3333, 0.5, 0.3282], ["H", 0.5, 0.8333, 0.3282], ["H", 0.6667, 0.6667, 0.3282], ["H", 0.6667, 0.1667, 0.3282], ["H", 0.8333, 0.5, 0.3282], ["H", 0.0, 0.8333, 0.3282], ["H", 1.0, 0.3333, 0.3282], ["Ga", 0.0051, 0.504, 0.0019], ["Ga", 0.1686, 0.8323, 0.9998], ["Ga", 0.0008, 0.9967, 0.9997], ["Ga", 0.17, 0.3324, 0.9997], ["Ga", 0.3389, 0.6682, 0.9999], ["Ga", 0.3344, 0.1672, 0.001], ["Ga", 0.4996, 0.4987, 0.0009], ["Ga", 0.67, 0.8361, 0.9996], ["Ga", 0.5036, 0.0004, 0.9988], ["Ga", 0.6663, 0.3292, 0.0015], ["Ga", 0.8309, 0.6638, 0.9994], ["Ga", 0.8393, 0.1691, 0.0007], ["N", 0.1726, 0.6697, 0.0136], ["N", 0.3359, 0.9997, 0.0126], ["N", 0.1661, 0.1643, 0.0131], ["N", 0.334, 0.4993, 0.0134], ["N", 0.5041, 0.8359, 0.0129], ["N", 0.5012, 0.3331, 0.0138], ["N", 0.6674, 0.6673, 0.0127], ["N", 0.8367, 0.0007, 0.013], ["N", 0.6694, 0.1642, 0.0132], ["N", 0.8335, 0.4995, 0.0131], ["N", 0.9994, 0.829, 0.0125], ["N", 0.0048, 0.3357, 0.0134], ["Ga", 0.1681, 0.6676, 0.0534], ["Ga", 0.334, 0.9998, 0.0529], ["Ga", 0.1663, 0.1664, 0.0532], ["Ga", 0.3331, 0.4999, 0.0533], ["Ga", 0.5007, 0.8339, 0.053], ["Ga", 0.5001, 0.3334, 0.0536], ["Ga", 0.667, 0.667, 0.0531], ["Ga", 0.8338, 0.9999, 0.0531], ["Ga", 0.6668, 0.1657, 0.0533], ["Ga", 0.8333, 0.5003, 0.0534], ["Ga", 1.0, 0.8327, 0.0529], ["Ga", 0.0009, 0.3335, 0.0534], ["N", 0.0, 0.5, 0.0664], ["N", 0.1667, 0.8333, 0.0664], ["N", 0.0, 0.0, 0.0664], ["N", 0.1667, 0.3333, 0.0664], ["N", 0.3333, 0.6667, 0.0664], ["N", 0.3333, 0.1667, 0.0664], ["N", 0.5, 0.5, 0.0664], ["N", 0.6667, 0.8333, 0.0664], ["N", 0.5, 0.0, 0.0664], ["N", 0.6667, 0.3333, 0.0664], ["N", 0.8333, 0.6667, 0.0664], ["N", 0.8333, 0.1667, 0.0664], ["Ga", 0.0, 0.5, 0.1065], ["Ga", 0.1667, 0.8333, 0.1065], ["Ga", 0.0, 0.0, 0.1065], ["Ga", 0.1667, 0.3333, 0.1065], ["Ga", 0.3333, 0.6667, 0.1065], ["Ga", 0.3333, 0.1667, 0.1065], ["Ga", 0.5, 0.5, 0.1065], ["Ga", 0.6667, 0.8333, 0.1065], ["Ga", 0.5, 0.0, 0.1065], ["Ga", 0.6667, 0.3333, 0.1065], ["Ga", 0.8333, 0.6667, 0.1065], ["Ga", 0.8333, 0.1667, 0.1065], ["N", 0.1667, 0.6667, 0.1196], ["N", 0.3333, 1.0, 0.1196], ["N", 0.1667, 0.1667, 0.1196], ["N", 0.3333, 0.5, 0.1196], ["N", 0.5, 0.8333, 0.1196], ["N", 0.5, 0.3333, 0.1196], ["N", 0.6667, 0.6667, 0.1196], ["N", 0.8333, 1.0, 0.1196], ["N", 0.6667, 0.1667, 0.1196], ["N", 0.8333, 0.5, 0.1196], ["N", 0.0, 0.8333, 0.1196], ["N", 1.0, 0.3333, 0.1196], ["Ga", 0.1667, 0.6667, 0.1597], ["Ga", 0.3333, 1.0, 0.1597], ["Ga", 0.1667, 0.1667, 0.1597], ["Ga", 0.3333, 0.5, 0.1597], ["Ga", 0.5, 0.8333, 0.1597], ["Ga", 0.5, 0.3333, 0.1597], ["Ga", 0.6667, 0.6667, 0.1597], ["Ga", 0.8333, 1.0, 0.1597], ["Ga", 0.6667, 0.1667, 0.1597], ["Ga", 0.8333, 0.5, 0.1597], ["Ga", 0.0, 0.8333, 0.1597], ["Ga", 1.0, 0.3333, 0.1597], ["N", 0.0, 0.5, 0.1729], ["N", 0.1667, 0.8333, 0.1729], ["N", 0.0, 0.0, 0.1729], ["N", 0.1667, 0.3333, 0.1729], ["N", 0.3333, 0.6667, 0.1729], ["N", 0.3333, 0.1667, 0.1729], ["N", 0.5, 0.5, 0.1729], ["N", 0.6667, 0.8333, 0.1729], ["N", 0.5, 0.0, 0.1729], ["N", 0.6667, 0.3333, 0.1729], ["N", 0.8333, 0.6667, 0.1729], ["N", 0.8333, 0.1667, 0.1729], ["Ga", 0.0, 0.5, 0.213], ["Ga", 0.1667, 0.8333, 0.213], ["Ga", 0.0, 0.0, 0.213], ["Ga", 0.1667, 0.3333, 0.213], ["Ga", 0.3333, 0.6667, 0.213], ["Ga", 0.3333, 0.1667, 0.213], ["Ga", 0.5, 0.5, 0.213], ["Ga", 0.6667, 0.8333, 0.213], ["Ga", 0.5, 0.0, 0.213], ["Ga", 0.6667, 0.3333, 0.213], ["Ga", 0.8333, 0.6667, 0.213], ["Ga", 0.8333, 0.1667, 0.213], ["N", 0.1667, 0.6667, 0.2261], ["N", 0.3333, 1.0, 0.2261], ["N", 0.1667, 0.1667, 0.2261], ["N", 0.3333, 0.5, 0.2261], ["N", 0.5, 0.8333, 0.2261], ["N", 0.5, 0.3333, 0.2261], ["N", 0.6667, 0.6667, 0.2261], ["N", 0.8333, 1.0, 0.2261], ["N", 0.6667, 0.1667, 0.2261], ["N", 0.8333, 0.5, 0.2261], ["N", 0.0, 0.8333, 0.2261], ["N", 1.0, 0.3333, 0.2261], ["H", 0.3333, 1.0, 0.247], ["H", 0.1667, 0.1667, 0.247], ["H", 0.3333, 0.5, 0.247], ["H", 0.5, 0.8333, 0.247], ["H", 0.6667, 0.6667, 0.247], ["H", 0.6667, 0.1667, 0.247], ["H", 0.8333, 0.5, 0.247], ["H", 0.0, 0.8333, 0.247], ["H", 1.0, 0.3333, 0.247], ["Zn", 0.4536, 0.2427, 0.6863], ["O", 0.7986, 0.6939, 0.7508], ["O", 0.9872, 0.4937, 0.612], ["O", 0.151, 0.8035, 0.7463], ["Zn", 0.2696, 0.9129, 0.7788], ["Zn", 0.3318, 0.4983, 0.9411], ["O", 0.645, 0.4994, 0.6537], ["O", 0.8675, 0.5202, 0.7774], ["O", 0.3155, 0.352, 0.907], ["O", 0.2843, 0.3611, 0.8263], ["O", 0.4418, 0.2153, 0.8562], ["O", 0.3524, 0.6741, 0.9623], ["Zn", 0.5057, 0.3342, 0.9471], ["O", 0.999, 0.9831, 0.9616], ["Zn", 0.5761, 0.5235, 0.6886], ["Zn", 0.5119, 0.3541, 0.6288], ["O", 0.4865, 0.7058, 0.6567], ["O", 0.674, 0.1539, 0.7122], ["Zn", 0.4362, 0.841, 0.7395], ["Zn", 0.3353, 0.6649, 0.8916], ["O", 0.6889, 0.2967, 0.8245], ["Zn", 0.3359, 0.7512, 0.8252], ["Zn", 0.5024, 0.8348, 0.6287], ["O", 0.8713, 0.3301, 0.6643], ["Zn", 0.995, 0.8163, 0.9443], ["O", 0.4016, 0.6527, 0.7974], ["Zn", 0.7657, 0.4943, 0.7403], ["O", 0.311, 0.6759, 0.6131], ["O", 0.2193, 0.0293, 0.805], ["O", 0.8586, 0.1815, 0.9626], ["Zn", 0.3479, 0.0236, 0.6297], ["Zn", 0.991, 0.2839, 0.7898], ["O", 0.7677, 0.1264, 0.8513], ["O", 0.6403, 0.4071, 0.7073], ["Zn", 0.9775, 0.7923, 0.7346], ["O", 0.0014, 0.1343, 0.8056], ["Zn", 0.1624, 0.3286, 0.6851], ["Zn", 0.4911, 0.388, 0.7752], ["O", 0.0136, 0.2575, 0.7114], ["O", 0.5718, 0.3919, 0.9096], ["O", 0.508, 0.0072, 0.9601], ["O", 0.1725, 0.8592, 0.6153], ["Zn", 0.9678, 0.9774, 0.6857], ["O", 0.6641, 0.8298, 0.6114], ["Mg", 0.8588, 0.1524, 0.6843], ["O", 0.6681, 0.3265, 0.6142], ["Zn", 0.7325, 0.4142, 0.8939], ["Zn", 0.1927, 0.6746, 0.9439], ["O", 0.5915, 0.5087, 0.8045], ["O", 0.1594, 0.5061, 0.9191], ["Zn", 0.5401, 0.021, 0.6837], ["Zn", 0.0008, 0.9527, 0.8895], ["Zn", 0.7512, 0.0645, 0.7387], ["O", 0.321, 0.3585, 0.7614], ["Zn", 0.5828, 0.8141, 0.7888], ["O", 0.8036, 0.965, 0.708], ["O", 0.8449, 0.9211, 0.8671], ["Zn", 0.0694, 0.8513, 0.8185], ["O", 0.173, 0.3281, 0.9614], ["Zn", 0.8502, 0.0162, 0.9424], ["Zn", 0.5969, 0.1005, 0.8354], ["O", 0.8833, 0.7195, 0.829], ["O", 0.4775, 0.5056, 0.6134], ["O", 0.0346, 0.1528, 0.6625], ["Zn", 0.5702, 0.3834, 0.8366], ["Mg", 0.1669, 0.4301, 0.841], ["O", 0.0676, 0.9088, 0.7046], ["Zn", 0.4961, 0.5143, 0.8919], ["Zn", 0.8305, 0.9897, 0.6303], ["O", 0.3542, 0.3522, 0.6902], ["O", 0.0027, 0.9965, 0.6129], ["O", 0.1691, 0.8323, 0.9612], ["Zn", 0.5294, 0.1524, 0.7401], ["Zn", 0.4475, 0.5462, 0.8255], ["Zn", 0.7421, 0.3166, 0.7861], ["O", 0.8338, 0.1601, 0.613], ["O", 0.9471, 0.5035, 0.7172], ["O", 0.4979, 0.9962, 0.613], ["O", 0.5682, 0.6738, 0.7049], ["Zn", 0.3033, 0.5275, 0.7653], ["O", 0.3145, 0.6412, 0.7328], ["Zn", 0.5155, 0.8438, 0.9379], ["Zn", 0.7885, 0.6247, 0.7937], ["Zn", 0.7629, 0.0258, 0.8837], ["O", 0.0342, 0.3322, 0.8705], ["Zn", 0.6678, 0.1596, 0.6326], ["Zn", 0.047, 0.5697, 0.7933], ["O", 0.4945, 0.6552, 0.9166], ["Zn", 0.8248, 0.508, 0.6344], ["Zn", 0.1305, 0.6233, 0.7376], ["Mg", 0.7316, 0.7476, 0.8449], ["O", 0.316, 0.6166, 0.8543], ["Zn", 0.6417, 0.6653, 0.9459], ["O", 0.4257, 0.9442, 0.8355], ["O", 0.8178, 0.6516, 0.9597], ["Mg", 0.3158, 0.0334, 0.8404], ["O", 0.6807, 0.8423, 0.9614], ["Zn", 0.9844, 0.333, 0.6303], ["O", 0.0116, 0.5186, 0.964], ["O", 0.1013, 0.4653, 0.7662], ["Zn", 0.8317, 0.4842, 0.9489], ["Zn", 0.7584, 0.3451, 0.6929], ["O", 0.6862, 0.0207, 0.6598], ["Mg", 0.3776, 0.6642, 0.6929], ["O", 0.164, 0.349, 0.6156], ["Zn", 0.6617, 0.665, 0.6315], ["O", 0.6063, 0.3224, 0.7612], ["O", 0.4823, 0.1333, 0.6595], ["O", 0.624, 0.875, 0.7526], ["O", 0.5833, 0.5596, 0.8571], ["O", 0.138, 0.8944, 0.8598], ["O", 0.0203, 0.1043, 0.9135], ["Mg", 0.9642, 0.7015, 0.8657], ["Zn", 0.1316, 0.2838, 0.8945], ["O", 0.338, 0.1734, 0.9629], ["Zn", 0.0005, 0.449, 0.8952], ["O", 0.33, 0.1851, 0.6157], ["O", 0.8303, 0.3532, 0.9204], ["Zn", 0.0328, 0.5261, 0.6788], ["Zn", 0.8674, 0.3348, 0.8453], ["O", 0.8266, 0.2217, 0.7651], ["Zn", 0.1705, 0.1516, 0.942], ["O", 0.0149, 0.4206, 0.8188], ["Zn", 0.3415, 0.0044, 0.9456], ["Zn", 0.1424, 0.6716, 0.6279], ["Zn", 0.3125, 0.2753, 0.7275], ["O", 0.4965, 0.4937, 0.9627], ["O", 0.6923, 0.8524, 0.819], ["O", 0.1746, 0.7537, 0.8061], ["Zn", 0.2496, 0.9293, 0.7118], ["O", 0.8895, 0.5004, 0.8709], ["O", 0.3828, 0.8646, 0.7002], ["O", 0.6913, 0.0108, 0.919], ["O", 0.3198, 0.8043, 0.9131], ["Zn", 0.1951, 0.1906, 0.8077], ["Zn", 0.7059, 0.7819, 0.7322], ["O", 0.8337, 0.8447, 0.6565], ["O", 0.9941, 0.7834, 0.9052], ["O", 0.8269, 0.6643, 0.6119], ["Mg", 0.329, 0.5333, 0.6352], ["Zn", 0.3863, 0.2275, 0.8921], ["Zn", 0.6941, 0.1683, 0.9416], ["Zn", 0.9648, 0.3495, 0.7369], ["Zn", 0.9763, 0.8137, 0.6349], ["Zn", 0.1476, 0.1706, 0.6298], ["O", 0.003, 0.6534, 0.6551], ["O", 0.2045, 0.5155, 0.6706], ["O", 0.2751, 0.0588, 0.9134], ["O", 0.364, 0.1328, 0.7198], ["Zn", 0.8496, 0.0287, 0.829], ["O", 0.4481, 0.9864, 0.7628], ["Zn", 0.2145, 0.8789, 0.8952], ["Zn", 0.6682, 0.8329, 0.6773], ["Zn", 0.0195, 0.3573, 0.9475], ["O", 0.6621, 0.3194, 0.9635]]}, "structure_after_r2scan": {"lattice_angstrom": [[9.567, 5.524, 0.0], [-9.567, 5.524, 0.0], [0.0, 0.0, 48.778]], "sites_fractional": [["Ga", 0.9952, 0.4995, 0.5745], ["Ga", 0.1652, 0.8398, 0.5765], ["Ga", 0.9982, 0.9994, 0.5752], ["Ga", 0.165, 0.3385, 0.5767], ["Ga", 0.327, 0.6691, 0.5753], ["Ga", 0.3316, 0.1724, 0.5764], ["Ga", 0.4951, 0.5038, 0.5756], ["Ga", 0.665, 0.8327, 0.574], ["Ga", 0.4994, 0.0007, 0.575], ["Ga", 0.6672, 0.3334, 0.576], ["Ga", 0.8306, 0.6665, 0.5746], ["Ga", 0.8325, 0.1658, 0.5751], ["N", 0.1619, 0.6712, 0.5624], ["N", 0.3328, 0.0053, 0.5631], ["N", 0.1655, 0.1709, 0.563], ["N", 0.3287, 0.503, 0.5622], ["N", 0.4965, 0.8332, 0.5619], ["N", 0.4996, 0.3362, 0.5632], ["N", 0.6635, 0.6656, 0.5615], ["N", 0.8327, 0.0003, 0.5617], ["N", 0.6659, 0.167, 0.5622], ["N", 0.8295, 0.4992, 0.5616], ["N", 0.9989, 0.8342, 0.562], ["N", 0.9986, 0.3337, 0.5621], ["Ga", 0.166, 0.6676, 0.5223], ["Ga", 0.333, 0.0008, 0.5226], ["Ga", 0.1667, 0.1677, 0.5226], ["Ga", 0.3325, 0.5002, 0.5223], ["Ga", 0.4994, 0.8331, 0.522], ["Ga", 0.5002, 0.3338, 0.5227], ["Ga", 0.6662, 0.6662, 0.5219], ["Ga", 0.8336, 0.0002, 0.522], ["Ga", 0.6668, 0.167, 0.5222], ["Ga", 0.8326, 0.4997, 0.522], ["Ga", 0.0001, 0.8333, 0.5222], ["Ga", 0.0003, 0.3333, 0.5222], ["N", 0.0, 0.5, 0.5088], ["N", 0.1667, 0.8333, 0.5088], ["N", 0.0, 0.0, 0.5088], ["N", 0.1667, 0.3333, 0.5088], ["N", 0.3333, 0.6667, 0.5088], ["N", 0.3333, 0.1667, 0.5088], ["N", 0.5, 0.5, 0.5088], ["N", 0.6667, 0.8333, 0.5088], ["N", 0.5, 0.0, 0.5088], ["N", 0.6667, 0.3333, 0.5088], ["N", 0.8333, 0.6667, 0.5088], ["N", 0.8333, 0.1667, 0.5088], ["Ga", 0.0, 0.5, 0.4687], ["Ga", 0.1667, 0.8333, 0.4687], ["Ga", 0.0, 0.0, 0.4687], ["Ga", 0.1667, 0.3333, 0.4687], ["Ga", 0.3333, 0.6667, 0.4687], ["Ga", 0.3333, 0.1667, 0.4687], ["Ga", 0.5, 0.5, 0.4687], ["Ga", 0.6667, 0.8333, 0.4687], ["Ga", 0.5, 0.0, 0.4687], ["Ga", 0.6667, 0.3333, 0.4687], ["Ga", 0.8333, 0.6667, 0.4687], ["Ga", 0.8333, 0.1667, 0.4687], ["N", 0.1667, 0.6667, 0.4556], ["N", 0.3333, 1.0, 0.4556], ["N", 0.1667, 0.1667, 0.4556], ["N", 0.3333, 0.5, 0.4556], ["N", 0.5, 0.8333, 0.4556], ["N", 0.5, 0.3333, 0.4556], ["N", 0.6667, 0.6667, 0.4556], ["N", 0.8333, 1.0, 0.4556], ["N", 0.6667, 0.1667, 0.4556], ["N", 0.8333, 0.5, 0.4556], ["N", 0.0, 0.8333, 0.4556], ["N", 1.0, 0.3333, 0.4556], ["Ga", 0.1667, 0.6667, 0.4155], ["Ga", 0.3333, 1.0, 0.4155], ["Ga", 0.1667, 0.1667, 0.4155], ["Ga", 0.3333, 0.5, 0.4155], ["Ga", 0.5, 0.8333, 0.4155], ["Ga", 0.5, 0.3333, 0.4155], ["Ga", 0.6667, 0.6667, 0.4155], ["Ga", 0.8333, 1.0, 0.4155], ["Ga", 0.6667, 0.1667, 0.4155], ["Ga", 0.8333, 0.5, 0.4155], ["Ga", 0.0, 0.8333, 0.4155], ["Ga", 1.0, 0.3333, 0.4155], ["N", 0.0, 0.5, 0.4024], ["N", 0.1667, 0.8333, 0.4024], ["N", 0.0, 0.0, 0.4024], ["N", 0.1667, 0.3333, 0.4024], ["N", 0.3333, 0.6667, 0.4024], ["N", 0.3333, 0.1667, 0.4024], ["N", 0.5, 0.5, 0.4024], ["N", 0.6667, 0.8333, 0.4024], ["N", 0.5, 0.0, 0.4024], ["N", 0.6667, 0.3333, 0.4024], ["N", 0.8333, 0.6667, 0.4024], ["N", 0.8333, 0.1667, 0.4024], ["Ga", 0.0, 0.5, 0.3622], ["Ga", 0.1667, 0.8333, 0.3622], ["Ga", 0.0, 0.0, 0.3622], ["Ga", 0.1667, 0.3333, 0.3622], ["Ga", 0.3333, 0.6667, 0.3622], ["Ga", 0.3333, 0.1667, 0.3622], ["Ga", 0.5, 0.5, 0.3622], ["Ga", 0.6667, 0.8333, 0.3622], ["Ga", 0.5, 0.0, 0.3622], ["Ga", 0.6667, 0.3333, 0.3622], ["Ga", 0.8333, 0.6667, 0.3622], ["Ga", 0.8333, 0.1667, 0.3622], ["N", 0.1667, 0.6667, 0.3491], ["N", 0.3333, 1.0, 0.3491], ["N", 0.1667, 0.1667, 0.3491], ["N", 0.3333, 0.5, 0.3491], ["N", 0.5, 0.8333, 0.3491], ["N", 0.5, 0.3333, 0.3491], ["N", 0.6667, 0.6667, 0.3491], ["N", 0.8333, 1.0, 0.3491], ["N", 0.6667, 0.1667, 0.3491], ["N", 0.8333, 0.5, 0.3491], ["N", 0.0, 0.8333, 0.3491], ["N", 1.0, 0.3333, 0.3491], ["H", 0.3333, 1.0, 0.3282], ["H", 0.1667, 0.1667, 0.3282], ["H", 0.3333, 0.5, 0.3282], ["H", 0.5, 0.8333, 0.3282], ["H", 0.6667, 0.6667, 0.3282], ["H", 0.6667, 0.1667, 0.3282], ["H", 0.8333, 0.5, 0.3282], ["H", 0.0, 0.8333, 0.3282], ["H", 1.0, 0.3333, 0.3282], ["Ga", 0.0051, 0.5047, 0.0018], ["Ga", 0.1687, 0.8329, 0.9997], ["Ga", 0.001, 0.9971, 0.9995], ["Ga", 0.1702, 0.3327, 0.9994], ["Ga", 0.339, 0.6686, 0.9997], ["Ga", 0.3346, 0.1678, 0.0008], ["Ga", 0.4997, 0.4992, 0.0007], ["Ga", 0.6704, 0.8367, 0.9994], ["Ga", 0.5037, 0.0008, 0.9986], ["Ga", 0.6663, 0.3294, 0.0012], ["Ga", 0.8309, 0.6642, 0.9991], ["Ga", 0.8396, 0.1697, 0.0003], ["N", 0.1729, 0.6704, 0.0135], ["N", 0.3362, 0.0003, 0.0125], ["N", 0.1663, 0.1647, 0.0131], ["N", 0.3342, 0.4998, 0.0133], ["N", 0.5044, 0.8363, 0.0128], ["N", 0.5015, 0.3336, 0.0137], ["N", 0.6677, 0.6679, 0.0127], ["N", 0.8371, 0.0014, 0.013], ["N", 0.6698, 0.1646, 0.0131], ["N", 0.8334, 0.5, 0.0131], ["N", 0.9994, 0.8293, 0.0125], ["N", 0.0052, 0.3365, 0.0133], ["Ga", 0.1682, 0.6677, 0.0533], ["Ga", 0.334, 0.9998, 0.0528], ["Ga", 0.1663, 0.1665, 0.0531], ["Ga", 0.333, 0.5, 0.0531], ["Ga", 0.5007, 0.8341, 0.0528], ["Ga", 0.5001, 0.3335, 0.0535], ["Ga", 0.667, 0.6671, 0.0529], ["Ga", 0.8338, 0.0, 0.053], ["Ga", 0.6668, 0.1657, 0.0531], ["Ga", 0.8332, 0.5004, 0.0532], ["Ga", 0.9999, 0.8327, 0.0528], ["Ga", 0.001, 0.3335, 0.0532], ["N", 0.0, 0.5, 0.0664], ["N", 0.1667, 0.8333, 0.0664], ["N", 0.0, 0.0, 0.0664], ["N", 0.1667, 0.3333, 0.0664], ["N", 0.3333, 0.6667, 0.0664], ["N", 0.3333, 0.1667, 0.0664], ["N", 0.5, 0.5, 0.0664], ["N", 0.6667, 0.8333, 0.0664], ["N", 0.5, 0.0, 0.0664], ["N", 0.6667, 0.3333, 0.0664], ["N", 0.8333, 0.6667, 0.0664], ["N", 0.8333, 0.1667, 0.0664], ["Ga", 0.0, 0.5, 0.1065], ["Ga", 0.1667, 0.8333, 0.1065], ["Ga", 0.0, 0.0, 0.1065], ["Ga", 0.1667, 0.3333, 0.1065], ["Ga", 0.3333, 0.6667, 0.1065], ["Ga", 0.3333, 0.1667, 0.1065], ["Ga", 0.5, 0.5, 0.1065], ["Ga", 0.6667, 0.8333, 0.1065], ["Ga", 0.5, 0.0, 0.1065], ["Ga", 0.6667, 0.3333, 0.1065], ["Ga", 0.8333, 0.6667, 0.1065], ["Ga", 0.8333, 0.1667, 0.1065], ["N", 0.1667, 0.6667, 0.1196], ["N", 0.3333, 1.0, 0.1196], ["N", 0.1667, 0.1667, 0.1196], ["N", 0.3333, 0.5, 0.1196], ["N", 0.5, 0.8333, 0.1196], ["N", 0.5, 0.3333, 0.1196], ["N", 0.6667, 0.6667, 0.1196], ["N", 0.8333, 1.0, 0.1196], ["N", 0.6667, 0.1667, 0.1196], ["N", 0.8333, 0.5, 0.1196], ["N", 0.0, 0.8333, 0.1196], ["N", 1.0, 0.3333, 0.1196], ["Ga", 0.1667, 0.6667, 0.1597], ["Ga", 0.3333, 1.0, 0.1597], ["Ga", 0.1667, 0.1667, 0.1597], ["Ga", 0.3333, 0.5, 0.1597], ["Ga", 0.5, 0.8333, 0.1597], ["Ga", 0.5, 0.3333, 0.1597], ["Ga", 0.6667, 0.6667, 0.1597], ["Ga", 0.8333, 1.0, 0.1597], ["Ga", 0.6667, 0.1667, 0.1597], ["Ga", 0.8333, 0.5, 0.1597], ["Ga", 0.0, 0.8333, 0.1597], ["Ga", 1.0, 0.3333, 0.1597], ["N", 0.0, 0.5, 0.1729], ["N", 0.1667, 0.8333, 0.1729], ["N", 0.0, 0.0, 0.1729], ["N", 0.1667, 0.3333, 0.1729], ["N", 0.3333, 0.6667, 0.1729], ["N", 0.3333, 0.1667, 0.1729], ["N", 0.5, 0.5, 0.1729], ["N", 0.6667, 0.8333, 0.1729], ["N", 0.5, 0.0, 0.1729], ["N", 0.6667, 0.3333, 0.1729], ["N", 0.8333, 0.6667, 0.1729], ["N", 0.8333, 0.1667, 0.1729], ["Ga", 0.0, 0.5, 0.213], ["Ga", 0.1667, 0.8333, 0.213], ["Ga", 0.0, 0.0, 0.213], ["Ga", 0.1667, 0.3333, 0.213], ["Ga", 0.3333, 0.6667, 0.213], ["Ga", 0.3333, 0.1667, 0.213], ["Ga", 0.5, 0.5, 0.213], ["Ga", 0.6667, 0.8333, 0.213], ["Ga", 0.5, 0.0, 0.213], ["Ga", 0.6667, 0.3333, 0.213], ["Ga", 0.8333, 0.6667, 0.213], ["Ga", 0.8333, 0.1667, 0.213], ["N", 0.1667, 0.6667, 0.2261], ["N", 0.3333, 1.0, 0.2261], ["N", 0.1667, 0.1667, 0.2261], ["N", 0.3333, 0.5, 0.2261], ["N", 0.5, 0.8333, 0.2261], ["N", 0.5, 0.3333, 0.2261], ["N", 0.6667, 0.6667, 0.2261], ["N", 0.8333, 1.0, 0.2261], ["N", 0.6667, 0.1667, 0.2261], ["N", 0.8333, 0.5, 0.2261], ["N", 0.0, 0.8333, 0.2261], ["N", 1.0, 0.3333, 0.2261], ["H", 0.3333, 1.0, 0.247], ["H", 0.1667, 0.1667, 0.247], ["H", 0.3333, 0.5, 0.247], ["H", 0.5, 0.8333, 0.247], ["H", 0.6667, 0.6667, 0.247], ["H", 0.6667, 0.1667, 0.247], ["H", 0.8333, 0.5, 0.247], ["H", 0.0, 0.8333, 0.247], ["H", 1.0, 0.3333, 0.247], ["Zn", 0.4523, 0.2375, 0.6877], ["O", 0.7987, 0.6888, 0.7503], ["O", 0.987, 0.4925, 0.6121], ["O", 0.1497, 0.7983, 0.7463], ["Zn", 0.2667, 0.9078, 0.779], ["Zn", 0.3315, 0.4981, 0.9408], ["O", 0.6431, 0.4979, 0.6538], ["O", 0.8635, 0.5147, 0.7776], ["O", 0.3145, 0.3529, 0.907], ["O", 0.2824, 0.3611, 0.8262], ["O", 0.4412, 0.2161, 0.8562], ["O", 0.3514, 0.6738, 0.9621], ["Zn", 0.5059, 0.3348, 0.9468], ["O", 0.9995, 0.9837, 0.9615], ["Zn", 0.5763, 0.5189, 0.6892], ["Zn", 0.5106, 0.3528, 0.6291], ["O", 0.4871, 0.7031, 0.6566], ["O", 0.6725, 0.1485, 0.7126], ["Zn", 0.4355, 0.8338, 0.7395], ["Zn", 0.3316, 0.6636, 0.8918], ["O", 0.6844, 0.2943, 0.8246], ["Zn", 0.3305, 0.7502, 0.8255], ["Zn", 0.5033, 0.8354, 0.6292], ["O", 0.8697, 0.3251, 0.6645], ["Zn", 0.9949, 0.8168, 0.9439], ["O", 0.397, 0.6513, 0.7978], ["Zn", 0.7611, 0.4887, 0.7408], ["O", 0.3111, 0.6754, 0.6132], ["O", 0.2176, 0.0309, 0.8039], ["O", 0.8595, 0.1826, 0.9623], ["Zn", 0.3475, 0.0219, 0.6303], ["Zn", 0.9877, 0.2818, 0.7901], ["O", 0.7652, 0.1254, 0.8512], ["O", 0.64, 0.4018, 0.7074], ["Zn", 0.976, 0.7832, 0.7333], ["O", 0.0003, 0.1309, 0.8049], ["Zn", 0.162, 0.3254, 0.6858], ["Zn", 0.4855, 0.3795, 0.7757], ["O", 0.0112, 0.2543, 0.7118], ["O", 0.5712, 0.3934, 0.9092], ["O", 0.5083, 0.007, 0.9599], ["O", 0.172, 0.8577, 0.6155], ["Zn", 0.9695, 0.9738, 0.6858], ["O", 0.6637, 0.8296, 0.6114], ["Mg", 0.8589, 0.1481, 0.6845], ["O", 0.6672, 0.3253, 0.6144], ["Zn", 0.7318, 0.4163, 0.8935], ["Zn", 0.1917, 0.6755, 0.9437], ["O", 0.5884, 0.5065, 0.8041], ["O", 0.1579, 0.5074, 0.9191], ["Zn", 0.5398, 0.0171, 0.684], ["Zn", 0.0038, 0.9522, 0.8881], ["Zn", 0.7525, 0.0604, 0.7388], ["O", 0.3077, 0.342, 0.7637], ["Zn", 0.5764, 0.8159, 0.7889], ["O", 0.8053, 0.9622, 0.7079], ["O", 0.8447, 0.921, 0.8668], ["Zn", 0.0654, 0.8563, 0.8178], ["O", 0.1731, 0.328, 0.9612], ["Zn", 0.8516, 0.0172, 0.9419], ["Zn", 0.5921, 0.0986, 0.8363], ["O", 0.8812, 0.7203, 0.8287], ["O", 0.477, 0.5047, 0.6133], ["O", 0.0351, 0.1498, 0.663], ["Zn", 0.5693, 0.3837, 0.8364], ["Mg", 0.164, 0.428, 0.8413], ["O", 0.0679, 0.899, 0.7031], ["Zn", 0.4937, 0.5144, 0.8913], ["Zn", 0.8302, 0.9886, 0.6306], ["O", 0.3516, 0.3459, 0.692], ["O", 0.0018, 0.9957, 0.6129], ["O", 0.1689, 0.8328, 0.9612], ["Zn", 0.5266, 0.1434, 0.7409], ["Zn", 0.4458, 0.5457, 0.825], ["Zn", 0.7383, 0.3114, 0.7862], ["O", 0.8345, 0.1601, 0.6132], ["O", 0.9476, 0.5009, 0.7173], ["O", 0.4989, 0.9968, 0.6133], ["O", 0.5682, 0.67, 0.7051], ["Zn", 0.2997, 0.5213, 0.766], ["O", 0.3141, 0.6332, 0.7329], ["Zn", 0.5169, 0.8455, 0.9376], ["Zn", 0.7864, 0.6205, 0.7937], ["Zn", 0.7673, 0.029, 0.8835], ["O", 0.0313, 0.3285, 0.8708], ["Zn", 0.669, 0.16, 0.6334], ["Zn", 0.0437, 0.5676, 0.7937], ["O", 0.4948, 0.6561, 0.9164], ["Zn", 0.8231, 0.507, 0.6349], ["Zn", 0.132, 0.6192, 0.7379], ["Mg", 0.7297, 0.7488, 0.8446], ["O", 0.3086, 0.6152, 0.8548], ["Zn", 0.6409, 0.666, 0.9457], ["O", 0.4192, 0.9437, 0.8356], ["O", 0.8174, 0.6522, 0.9596], ["Mg", 0.3123, 0.0372, 0.8396], ["O", 0.6816, 0.8434, 0.9613], ["Zn", 0.9851, 0.3328, 0.6306], ["O", 0.0108, 0.5194, 0.964], ["O", 0.0987, 0.4629, 0.7666], ["Zn", 0.831, 0.4849, 0.9486], ["Zn", 0.7603, 0.3402, 0.6941], ["O", 0.6859, 0.0178, 0.6598], ["Mg", 0.3776, 0.6586, 0.693], ["O", 0.1638, 0.3478, 0.6156], ["Zn", 0.6595, 0.6639, 0.632], ["O", 0.6009, 0.3152, 0.7614], ["O", 0.4794, 0.1288, 0.6603], ["O", 0.6241, 0.8714, 0.7524], ["O", 0.5816, 0.56, 0.8567], ["O", 0.135, 0.8995, 0.8599], ["O", 0.0203, 0.1011, 0.9131], ["Mg", 0.9652, 0.7015, 0.8648], ["Zn", 0.13, 0.2811, 0.8945], ["O", 0.3382, 0.1738, 0.9628], ["Zn", 0.998, 0.4463, 0.8949], ["O", 0.3297, 0.1839, 0.6158], ["O", 0.8282, 0.3543, 0.92], ["Zn", 0.032, 0.5224, 0.6791], ["Zn", 0.8622, 0.3331, 0.8449], ["O", 0.8238, 0.2171, 0.7653], ["Zn", 0.1706, 0.1496, 0.9415], ["O", 0.0122, 0.4182, 0.8191], ["Zn", 0.3418, 0.0045, 0.9454], ["Zn", 0.1422, 0.67, 0.6284], ["Zn", 0.3058, 0.2644, 0.7291], ["O", 0.4964, 0.4943, 0.9626], ["O", 0.6864, 0.8531, 0.8193], ["O", 0.1674, 0.7527, 0.8068], ["Zn", 0.2498, 0.9229, 0.7122], ["O", 0.889, 0.5004, 0.8705], ["O", 0.3829, 0.8583, 0.7002], ["O", 0.6921, 0.0119, 0.9188], ["O", 0.3186, 0.8056, 0.913], ["Zn", 0.1984, 0.198, 0.8045], ["Zn", 0.7061, 0.7778, 0.7325], ["O", 0.8327, 0.8426, 0.6565], ["O", 0.9937, 0.7811, 0.905], ["O", 0.8258, 0.663, 0.612], ["Mg", 0.329, 0.5323, 0.6353], ["Zn", 0.3861, 0.2285, 0.892], ["Zn", 0.6951, 0.1697, 0.9412], ["Zn", 0.9626, 0.3466, 0.7374], ["Zn", 0.9757, 0.8115, 0.6353], ["Zn", 0.1469, 0.1694, 0.6301], ["O", 0.0021, 0.6498, 0.6554], ["O", 0.2037, 0.5113, 0.6704], ["O", 0.2764, 0.0596, 0.9133], ["O", 0.361, 0.1257, 0.7208], ["Zn", 0.8477, 0.0289, 0.8285], ["O", 0.4457, 0.9766, 0.7634], ["Zn", 0.2136, 0.8797, 0.8949], ["Zn", 0.6681, 0.8293, 0.6778], ["Zn", 0.0204, 0.3591, 0.9475], ["O", 0.6618, 0.3197, 0.9633]]}, "definitions": "The barrier for holes is the channel's valence edge less the insulator's, and that for electrons is the insulator's conduction edge less the channel's. By our own rule, the glass's valence edge passes over one filled level for every 20 anions, which in oxides usually puts it 0.2 to 0.7 eV under the highest, and with nitrogen can put it further. Its conduction edge passes over up to as many empty levels that are spread over fewer than ten atoms.", "run_times": ["r²SCAN and HSE06 on the channel's crystal (4 atoms): 11 s on 16 vCPUs (Intel Xeon).", "melt, quench and vibrations of the glass with PET-MAD, 6 runs (140 atoms): 2,231 to 3,985 s each on 4 vCPUs (AMD EPYC).", "r²SCAN relaxation of the glass in the DFT code, 6 runs (140 atoms): 378 to 1,699 s each on 16 vCPUs (Intel Xeon).", "levels of the glass in the DFT code, once with HSE06 and twice with dielectric-dependent PBE0, 6 runs (140 atoms): 658 to 1,449 s each on 16 vCPUs (Intel Xeon).", "melt and quench of the insulator on the channel with PET-MAD, 10 runs (323 atoms): 1,175 to 2,957 s each on 16 vCPUs (AMD EPYC, Intel Xeon).", "r²SCAN relaxation of the stack in the DFT code, 10 runs (413 atoms): 501 to 1,701 s each on 16 vCPUs (Intel Xeon)."]}